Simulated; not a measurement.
{"material": "amorphous Ga₀.₉Ca₀.₁O₁.₄₅ on GaN", "family": "amorphous insulators on GaN and silicon carbide", "design": {"channel": "GaN", "host": "Ga", "guest": "Ca", "share": 0.1, "nitrogen": 0}, "what": "one periodic stack of amorphous Ga₀.₉Ca₀.₁O₁.₄₅ and GaN(0001), with two interfaces", "formula": "Ca5Ga166H18N120O83", "method": "Quenched from the melt with the learned potential PET-MAD, and partly relaxed in r²SCAN with the channel's inner planes held. The barriers use this stack's line-up, HSE06 edges for the channel, and dielectric-dependent PBE0 edges for the vibrating glass. The channel is two mirrored halves, whose backs are capped with hydrogen and face each other across a gap.", "check_against_measurements": {"summary": "Barriers for holes were compared with 18 photoemission values from three groups, mostly of simple oxides on GaN. A change of insulator within one group's values was 0.63 eV off, against 1.03 eV for predicting no change, but among the metal oxides alone it was hardly better than predicting no change. Barriers for electrons failed the same check (1.6 eV off, no better than no change), and oxynitrides, the interface's own dipole and the other properties are unchecked.", "properties": {"barrier for holes": {"bar": "missed, with an error in a change of 0.63 eV, where 0.5 was allowed and predicting no change gives 1.03", "least_change_taken_as_resolved": "0.65 eV"}}, "failed": {"barrier for electrons": "an error in a change of 1.63 eV, against a bar of 0.50 and 1.60 for predicting no change"}}, "known_limit": "Against 12 measured cases on GaN and SiC, ten of this method's conduction edges were within about 0.8 eV, as often high as low. MgO's was about 3 eV too low, and that of an oxide of Al and Ti 1.5 eV too high. So a change in the barrier for electrons between insulators was no better than predicting none.", "caveats": ["By our own rule, a cell is partly crystallised if its cations' strongest Bragg peak is over half a perfect crystal's. Glassy ones have 0.15 to 0.4 of it, and some lie between.", "The hybrid's gaps of these glasses can miss those of real films by about 2 eV either way. Silica's is 9.9 eV against a measured 8.9 (Afanas'ev and Stesmans, 2000), and MgO's barriers on GaN are 2.3 eV for holes and 0.1 for electrons, against a measured 1.2 and 2.8 (Supardan and colleagues, 2019)."], "against_photoemission": "This very pair wasn't compared. In the check's Ga₂O₃ on GaN, the insulator's conduction edge over the channel's valence edge is 0.38 eV below one group's measured value, and the barrier for holes is within 0.1 eV of one group's measured value. This design may miss by another amount.", "quench_ps": 13.8, "partly_crystallised": false, "strongest_bragg_peak_of_the_cations": 0.183, "barriers_ev": {"electrons": 0.047, "holes": 1.661}, "r2scan_gap_at_one_k_point_ev": 2.244, "largest_force_left_ev_angstrom": 0.126, "structure_from_learned_potential": {"lattice_angstrom": [[9.567, 5.524, 0.0], [-9.567, 5.524, 0.0], [0.0, 0.0, 47.064]], "sites_fractional": [["Ga", 0.9974, 0.5014, 0.5958], ["Ga", 0.1603, 0.8323, 0.5939], ["Ga", 0.9966, 0.0001, 0.5974], ["Ga", 0.1683, 0.3332, 0.5946], ["Ga", 0.3305, 0.6624, 0.5949], ["Ga", 0.3311, 0.1679, 0.5967], ["Ga", 0.5044, 0.4962, 0.5961], ["Ga", 0.6671, 0.8306, 0.5971], ["Ga", 0.4927, 0.9913, 0.5943], ["Ga", 0.6628, 0.3266, 0.5957], ["Ga", 0.8343, 0.666, 0.5956], ["Ga", 0.8319, 0.1663, 0.5965], ["N", 0.1641, 0.6651, 0.5816], ["N", 0.3295, 0.0003, 0.5826], ["N", 0.1647, 0.1648, 0.5823], ["N", 0.3376, 0.4993, 0.5827], ["N", 0.4986, 0.8273, 0.5823], ["N", 0.4978, 0.3287, 0.5819], ["N", 0.6671, 0.6644, 0.5822], ["N", 0.8312, 0.0005, 0.583], ["N", 0.6625, 0.1593, 0.5821], ["N", 0.829, 0.4959, 0.5824], ["N", 0.996, 0.8347, 0.5819], ["N", 0.9997, 0.3345, 0.5831], ["Ga", 0.1663, 0.6662, 0.5405], ["Ga", 0.3331, 0.0009, 0.5408], ["Ga", 0.1663, 0.1658, 0.5411], ["Ga", 0.3346, 0.5001, 0.541], ["Ga", 0.5006, 0.8323, 0.5409], ["Ga", 0.4996, 0.3327, 0.5409], ["Ga", 0.6668, 0.6665, 0.5411], ["Ga", 0.8331, 1.0, 0.5416], ["Ga", 0.6665, 0.1659, 0.5409], ["Ga", 0.8326, 0.4996, 0.541], ["Ga", 0.9991, 0.8341, 0.5408], ["Ga", 0.9996, 0.3333, 0.5412], ["N", 0.0, 0.5, 0.5274], ["N", 0.1667, 0.8333, 0.5274], ["N", 0.0, 0.0, 0.5274], ["N", 0.1667, 0.3333, 0.5274], ["N", 0.3333, 0.6667, 0.5274], ["N", 0.3333, 0.1667, 0.5274], ["N", 0.5, 0.5, 0.5274], ["N", 0.6667, 0.8333, 0.5274], ["N", 0.5, 0.0, 0.5274], ["N", 0.6667, 0.3333, 0.5274], ["N", 0.8333, 0.6667, 0.5274], ["N", 0.8333, 0.1667, 0.5274], ["Ga", 0.0, 0.5, 0.4858], ["Ga", 0.1667, 0.8333, 0.4858], ["Ga", 0.0, 0.0, 0.4858], ["Ga", 0.1667, 0.3333, 0.4858], ["Ga", 0.3333, 0.6667, 0.4858], ["Ga", 0.3333, 0.1667, 0.4858], ["Ga", 0.5, 0.5, 0.4858], ["Ga", 0.6667, 0.8333, 0.4858], ["Ga", 0.5, 0.0, 0.4858], ["Ga", 0.6667, 0.3333, 0.4858], ["Ga", 0.8333, 0.6667, 0.4858], ["Ga", 0.8333, 0.1667, 0.4858], ["N", 0.1667, 0.6667, 0.4722], ["N", 0.3333, 1.0, 0.4722], ["N", 0.1667, 0.1667, 0.4722], ["N", 0.3333, 0.5, 0.4722], ["N", 0.5, 0.8333, 0.4722], ["N", 0.5, 0.3333, 0.4722], ["N", 0.6667, 0.6667, 0.4722], ["N", 0.8333, 1.0, 0.4722], ["N", 0.6667, 0.1667, 0.4722], ["N", 0.8333, 0.5, 0.4722], ["N", 0.0, 0.8333, 0.4722], ["N", 1.0, 0.3333, 0.4722], ["Ga", 0.1667, 0.6667, 0.4306], ["Ga", 0.3333, 1.0, 0.4306], ["Ga", 0.1667, 0.1667, 0.4306], ["Ga", 0.3333, 0.5, 0.4306], ["Ga", 0.5, 0.8333, 0.4306], ["Ga", 0.5, 0.3333, 0.4306], ["Ga", 0.6667, 0.6667, 0.4306], ["Ga", 0.8333, 1.0, 0.4306], ["Ga", 0.6667, 0.1667, 0.4306], ["Ga", 0.8333, 0.5, 0.4306], ["Ga", 0.0, 0.8333, 0.4306], ["Ga", 1.0, 0.3333, 0.4306], ["N", 0.0, 0.5, 0.417], ["N", 0.1667, 0.8333, 0.417], ["N", 0.0, 0.0, 0.417], ["N", 0.1667, 0.3333, 0.417], ["N", 0.3333, 0.6667, 0.417], ["N", 0.3333, 0.1667, 0.417], ["N", 0.5, 0.5, 0.417], ["N", 0.6667, 0.8333, 0.417], ["N", 0.5, 0.0, 0.417], ["N", 0.6667, 0.3333, 0.417], ["N", 0.8333, 0.6667, 0.417], ["N", 0.8333, 0.1667, 0.417], ["Ga", 0.0, 0.5, 0.3754], ["Ga", 0.1667, 0.8333, 0.3754], ["Ga", 0.0, 0.0, 0.3754], ["Ga", 0.1667, 0.3333, 0.3754], ["Ga", 0.3333, 0.6667, 0.3754], ["Ga", 0.3333, 0.1667, 0.3754], ["Ga", 0.5, 0.5, 0.3754], ["Ga", 0.6667, 0.8333, 0.3754], ["Ga", 0.5, 0.0, 0.3754], ["Ga", 0.6667, 0.3333, 0.3754], ["Ga", 0.8333, 0.6667, 0.3754], ["Ga", 0.8333, 0.1667, 0.3754], ["N", 0.1667, 0.6667, 0.3618], ["N", 0.3333, 1.0, 0.3618], ["N", 0.1667, 0.1667, 0.3618], ["N", 0.3333, 0.5, 0.3618], ["N", 0.5, 0.8333, 0.3618], ["N", 0.5, 0.3333, 0.3618], ["N", 0.6667, 0.6667, 0.3618], ["N", 0.8333, 1.0, 0.3618], ["N", 0.6667, 0.1667, 0.3618], ["N", 0.8333, 0.5, 0.3618], ["N", 0.0, 0.8333, 0.3618], ["N", 1.0, 0.3333, 0.3618], ["H", 0.3333, 1.0, 0.3402], ["H", 0.1667, 0.1667, 0.3402], ["H", 0.3333, 0.5, 0.3402], ["H", 0.5, 0.8333, 0.3402], ["H", 0.6667, 0.6667, 0.3402], ["H", 0.6667, 0.1667, 0.3402], ["H", 0.8333, 0.5, 0.3402], ["H", 0.0, 0.8333, 0.3402], ["H", 1.0, 0.3333, 0.3402], ["Ga", 0.0038, 0.4972, 0.0008], ["Ga", 0.1676, 0.8265, 1.0], ["Ga", 0.0038, 0.9973, 0.0021], ["Ga", 0.1736, 0.3365, 0.0], ["Ga", 0.3405, 0.6682, 0.9979], ["Ga", 0.3381, 0.1692, 0.0002], ["Ga", 0.5065, 0.503, 0.0024], ["Ga", 0.6723, 0.8321, 0.0015], ["Ga", 0.5014, 0.9975, 0.9979], ["Ga", 0.6697, 0.3335, 0.9977], ["Ga", 0.8387, 0.6657, 0.0], ["Ga", 0.8393, 0.164, 0.9999], ["N", 0.1729, 0.6619, 0.0139], ["N", 0.3361, 0.0002, 0.0125], ["N", 0.1711, 0.1686, 0.0136], ["N", 0.3378, 0.5018, 0.0137], ["N", 0.5044, 0.8341, 0.0132], ["N", 0.5041, 0.3334, 0.0139], ["N", 0.6729, 0.6675, 0.0149], ["N", 0.837, 0.9987, 0.0146], ["N", 0.6699, 0.165, 0.0115], ["N", 0.8354, 0.4971, 0.0136], ["N", 0.0043, 0.831, 0.0144], ["N", 0.0044, 0.3294, 0.0142], ["Ga", 0.1678, 0.6658, 0.0549], ["Ga", 0.3338, 0.9998, 0.0544], ["Ga", 0.1677, 0.1676, 0.0551], ["Ga", 0.3336, 0.5009, 0.055], ["Ga", 0.4999, 0.8333, 0.0546], ["Ga", 0.5009, 0.3331, 0.0551], ["Ga", 0.668, 0.6671, 0.0557], ["Ga", 0.8337, 0.0002, 0.0556], ["Ga", 0.6669, 0.1666, 0.0539], ["Ga", 0.8331, 0.4991, 0.0547], ["Ga", 0.0004, 0.8324, 0.0553], ["Ga", 0.0006, 0.3327, 0.0552], ["N", 0.0, 0.5, 0.0688], ["N", 0.1667, 0.8333, 0.0688], ["N", 0.0, 0.0, 0.0688], ["N", 0.1667, 0.3333, 0.0688], ["N", 0.3333, 0.6667, 0.0688], ["N", 0.3333, 0.1667, 0.0688], ["N", 0.5, 0.5, 0.0688], ["N", 0.6667, 0.8333, 0.0688], ["N", 0.5, 0.0, 0.0688], ["N", 0.6667, 0.3333, 0.0688], ["N", 0.8333, 0.6667, 0.0688], ["N", 0.8333, 0.1667, 0.0688], ["Ga", 0.0, 0.5, 0.1104], ["Ga", 0.1667, 0.8333, 0.1104], ["Ga", 0.0, 0.0, 0.1104], ["Ga", 0.1667, 0.3333, 0.1104], ["Ga", 0.3333, 0.6667, 0.1104], ["Ga", 0.3333, 0.1667, 0.1104], ["Ga", 0.5, 0.5, 0.1104], ["Ga", 0.6667, 0.8333, 0.1104], ["Ga", 0.5, 0.0, 0.1104], ["Ga", 0.6667, 0.3333, 0.1104], ["Ga", 0.8333, 0.6667, 0.1104], ["Ga", 0.8333, 0.1667, 0.1104], ["N", 0.1667, 0.6667, 0.124], ["N", 0.3333, 1.0, 0.124], ["N", 0.1667, 0.1667, 0.124], ["N", 0.3333, 0.5, 0.124], ["N", 0.5, 0.8333, 0.124], ["N", 0.5, 0.3333, 0.124], ["N", 0.6667, 0.6667, 0.124], ["N", 0.8333, 1.0, 0.124], ["N", 0.6667, 0.1667, 0.124], ["N", 0.8333, 0.5, 0.124], ["N", 0.0, 0.8333, 0.124], ["N", 1.0, 0.3333, 0.124], ["Ga", 0.1667, 0.6667, 0.1656], ["Ga", 0.3333, 1.0, 0.1656], ["Ga", 0.1667, 0.1667, 0.1656], ["Ga", 0.3333, 0.5, 0.1656], ["Ga", 0.5, 0.8333, 0.1656], ["Ga", 0.5, 0.3333, 0.1656], ["Ga", 0.6667, 0.6667, 0.1656], ["Ga", 0.8333, 1.0, 0.1656], ["Ga", 0.6667, 0.1667, 0.1656], ["Ga", 0.8333, 0.5, 0.1656], ["Ga", 0.0, 0.8333, 0.1656], ["Ga", 1.0, 0.3333, 0.1656], ["N", 0.0, 0.5, 0.1792], ["N", 0.1667, 0.8333, 0.1792], ["N", 0.0, 0.0, 0.1792], ["N", 0.1667, 0.3333, 0.1792], ["N", 0.3333, 0.6667, 0.1792], ["N", 0.3333, 0.1667, 0.1792], ["N", 0.5, 0.5, 0.1792], ["N", 0.6667, 0.8333, 0.1792], ["N", 0.5, 0.0, 0.1792], ["N", 0.6667, 0.3333, 0.1792], ["N", 0.8333, 0.6667, 0.1792], ["N", 0.8333, 0.1667, 0.1792], ["Ga", 0.0, 0.5, 0.2207], ["Ga", 0.1667, 0.8333, 0.2207], ["Ga", 0.0, 0.0, 0.2207], ["Ga", 0.1667, 0.3333, 0.2207], ["Ga", 0.3333, 0.6667, 0.2207], ["Ga", 0.3333, 0.1667, 0.2207], ["Ga", 0.5, 0.5, 0.2207], ["Ga", 0.6667, 0.8333, 0.2207], ["Ga", 0.5, 0.0, 0.2207], ["Ga", 0.6667, 0.3333, 0.2207], ["Ga", 0.8333, 0.6667, 0.2207], ["Ga", 0.8333, 0.1667, 0.2207], ["N", 0.1667, 0.6667, 0.2343], ["N", 0.3333, 1.0, 0.2343], ["N", 0.1667, 0.1667, 0.2343], ["N", 0.3333, 0.5, 0.2343], ["N", 0.5, 0.8333, 0.2343], ["N", 0.5, 0.3333, 0.2343], ["N", 0.6667, 0.6667, 0.2343], ["N", 0.8333, 1.0, 0.2343], ["N", 0.6667, 0.1667, 0.2343], ["N", 0.8333, 0.5, 0.2343], ["N", 0.0, 0.8333, 0.2343], ["N", 1.0, 0.3333, 0.2343], ["H", 0.3333, 1.0, 0.256], ["H", 0.1667, 0.1667, 0.256], ["H", 0.3333, 0.5, 0.256], ["H", 0.5, 0.8333, 0.256], ["H", 0.6667, 0.6667, 0.256], ["H", 0.6667, 0.1667, 0.256], ["H", 0.8333, 0.5, 0.256], ["H", 0.0, 0.8333, 0.256], ["H", 1.0, 0.3333, 0.256], ["Ga", 0.744, 0.4327, 0.7013], ["Ga", 0.5532, 0.7102, 0.8357], ["Ca", 0.1894, 0.5849, 0.813], ["O", 0.3802, 0.8342, 0.9123], ["O", 0.3402, 0.2001, 0.7119], ["O", 0.2838, 0.5202, 0.7791], ["O", 0.8925, 0.1462, 0.7185], ["O", 0.9722, 0.464, 0.7915], ["O", 0.6822, 0.3788, 0.8023], ["O", 0.2865, 0.5461, 0.9033], ["O", 0.8608, 0.8425, 0.915], ["O", 0.5518, 0.4895, 0.6342], ["O", 0.26, 0.8293, 0.8555], ["Ga", 0.1704, 0.749, 0.7173], ["Ga", 0.4313, 0.1013, 0.7084], ["Ca", 0.7244, 0.5522, 0.8337], ["Ga", 0.3234, 0.2931, 0.742], ["O", 0.2459, 0.3845, 0.7246], ["O", 0.0777, 0.3999, 0.6772], ["O", 0.4569, 0.9317, 0.8055], ["Ga", 0.6946, 0.6727, 0.9423], ["O", 0.5786, 0.4226, 0.6903], ["Ga", 0.4113, 0.4774, 0.7931], ["Ga", 0.3015, 0.8941, 0.9398], ["Ga", 0.1715, 0.1062, 0.9412], ["O", 0.6893, 0.8899, 0.8218], ["O", 0.8714, 0.1553, 0.9608], ["O", 0.6237, 0.8956, 0.7626], ["Ga", 0.6317, 0.7299, 0.7612], ["O", 0.1065, 0.1597, 0.6888], ["O", 0.6932, 0.8362, 0.9619], ["O", 0.0101, 0.0026, 0.9631], ["O", 0.5034, 0.1213, 0.8455], ["O", 0.9782, 0.5077, 0.6357], ["Ga", 0.9891, 0.5917, 0.8629], ["Ga", 0.6839, 0.6625, 0.6498], ["Ga", 0.9975, 0.6698, 0.6558], ["Ga", 0.061, 0.3011, 0.7113], ["O", 0.9742, 0.3556, 0.9093], ["O", 0.3924, 0.3856, 0.9171], ["O", 0.6678, 0.5136, 0.9167], ["Ga", 0.3509, 0.5088, 0.9394], ["O", 0.3402, 0.1957, 0.9604], ["O", 0.0818, 0.9597, 0.8712], ["O", 0.014, 0.6821, 0.7404], ["O", 0.8173, 0.1846, 0.6357], ["Ga", 0.0457, 0.1029, 0.8791], ["O", 0.3002, 0.7247, 0.7358], ["O", 0.688, 0.8173, 0.6349], ["O", 0.6363, 0.2837, 0.6338], ["O", 0.981, 0.4584, 0.9633], ["Ga", 0.7304, 0.1346, 0.7092], ["Ga", 0.5362, 0.5757, 0.7018], ["O", 0.7078, 0.7118, 0.6879], ["O", 0.8891, 0.6048, 0.6903], ["O", 0.4845, 0.1422, 0.6724], ["O", 0.0084, 0.0287, 0.6357], ["O", 0.1704, 0.1297, 0.7565], ["O", 0.3861, 0.6733, 0.959], ["O", 0.4058, 0.5473, 0.6762], ["O", 0.664, 0.0153, 0.679], ["O", 0.4695, 0.1514, 0.7737], ["Ga", 0.1659, 0.1215, 0.7958], ["O", 0.5871, 0.6367, 0.7991], ["O", 0.7575, 0.4102, 0.7411], ["O", 0.3144, 0.2942, 0.8106], ["O", 0.4865, 0.6222, 0.7355], ["O", 0.2989, 0.6523, 0.6343], ["Ga", 0.1349, 0.8848, 0.8417], ["Ga", 0.1219, 0.4122, 0.8868], ["Ga", 0.3297, 0.3697, 0.8473], ["Ga", 0.308, 0.7069, 0.883], ["O", 0.2626, 0.9462, 0.7211], ["O", 0.9886, 0.8969, 0.7045], ["Ga", 0.9164, 0.3468, 0.657], ["Ga", 0.5118, 0.3614, 0.9433], ["Ga", 0.8566, 0.0496, 0.8305], ["O", 0.7664, 0.6972, 0.7491], ["O", 0.7847, 0.157, 0.8115], ["O", 0.3692, 0.5453, 0.8323], ["Ga", 0.7245, 0.8499, 0.8898], ["O", 0.6465, 0.3314, 0.9589], ["O", 0.9862, 0.7098, 0.835], ["O", 0.5163, 0.5176, 0.9628], ["O", 0.4782, 0.7977, 0.8606], ["O", 0.1839, 0.3414, 0.6337], ["O", 0.2316, 0.0075, 0.8118], ["Ga", 0.2491, 0.4964, 0.6581], ["O", 0.1853, 0.3634, 0.9594], ["O", 0.8421, 0.4288, 0.8498], ["Ga", 0.8579, 0.9967, 0.9411], ["Ga", 0.2784, 0.5518, 0.741], ["O", 0.4676, 0.9561, 0.6335], ["Ga", 0.642, 0.9831, 0.7961], ["Ca", 0.4289, 0.9298, 0.7557], ["O", 0.1605, 0.7871, 0.9628], ["Ga", 0.1616, 0.1773, 0.6516], ["O", 0.066, 0.4546, 0.7335], ["Ca", 0.846, 0.9634, 0.675], ["Ga", 0.0073, 0.3254, 0.946], ["Ga", 0.5308, 0.8404, 0.9377], ["Ga", 0.1482, 0.047, 0.7162], ["O", 0.33, 0.2005, 0.6364], ["O", 0.6697, 0.7002, 0.8637], ["O", 0.5781, 0.1129, 0.7285], ["O", 0.8311, 0.6599, 0.9615], ["O", 0.4787, 0.964, 0.9588], ["Ga", 0.8839, 0.7271, 0.7204], ["O", 0.0528, 0.1354, 0.9173], ["O", 0.5029, 0.422, 0.8599], ["Ga", 0.5422, 0.5256, 0.8928], ["O", 0.5681, 0.6877, 0.915], ["Ga", 0.507, 0.314, 0.655], ["Ga", 0.6186, 0.1121, 0.6532], ["Ga", 0.8224, 0.3465, 0.8148], ["Ca", 0.8558, 0.5002, 0.9326], ["Ga", 0.6057, 0.3362, 0.7671], ["O", 0.1487, 0.8165, 0.6329], ["O", 0.6992, 0.962, 0.9163], ["O", 0.8505, 0.6757, 0.6352], ["Ga", 0.4316, 0.1079, 0.8106], ["O", 0.141, 0.5574, 0.862], ["O", 0.173, 0.7233, 0.6787], ["Ga", 0.3014, 0.8117, 0.6489], ["O", 0.8603, 0.0248, 0.8686], ["O", 0.7837, 0.3035, 0.6858], ["O", 0.4786, 0.4019, 0.7629], ["O", 0.9968, 0.6687, 0.8979], ["O", 0.0138, 0.0706, 0.8164], ["Ga", 0.4489, 0.9381, 0.8474], ["Ga", 0.952, 0.4977, 0.7537], ["O", 0.1556, 0.2873, 0.8651], ["O", 0.1982, 0.9715, 0.9218], ["Ga", 0.0269, 0.8439, 0.9048]]}, "structure_after_r2scan": {"lattice_angstrom": [[9.567, 5.524, 0.0], [-9.567, 5.524, 0.0], [0.0, 0.0, 47.064]], "sites_fractional": [["Ga", 0.9966, 0.5034, 0.596], ["Ga", 0.1597, 0.8342, 0.5939], ["Ga", 0.9962, 0.0019, 0.5976], ["Ga", 0.1669, 0.335, 0.5947], ["Ga", 0.3298, 0.6642, 0.5954], ["Ga", 0.3302, 0.1704, 0.5969], ["Ga", 0.5044, 0.4986, 0.5962], ["Ga", 0.667, 0.8331, 0.5971], ["Ga", 0.492, 0.9932, 0.5946], ["Ga", 0.662, 0.3283, 0.5958], ["Ga", 0.8334, 0.6678, 0.5958], ["Ga", 0.8309, 0.1682, 0.5969], ["N", 0.1638, 0.6667, 0.5818], ["N", 0.3291, 0.0025, 0.5828], ["N", 0.1641, 0.1669, 0.5824], ["N", 0.3368, 0.5012, 0.583], ["N", 0.4977, 0.8292, 0.5825], ["N", 0.4973, 0.3307, 0.582], ["N", 0.667, 0.6667, 0.5822], ["N", 0.8311, 0.0029, 0.5831], ["N", 0.6617, 0.1609, 0.5824], ["N", 0.8284, 0.4979, 0.5826], ["N", 0.9953, 0.8363, 0.582], ["N", 0.9984, 0.3364, 0.5833], ["Ga", 0.1662, 0.6662, 0.5406], ["Ga", 0.333, 0.0012, 0.541], ["Ga", 0.1663, 0.166, 0.5411], ["Ga", 0.3346, 0.5004, 0.5411], ["Ga", 0.5004, 0.8326, 0.541], ["Ga", 0.4995, 0.3329, 0.5409], ["Ga", 0.6669, 0.6668, 0.5411], ["Ga", 0.8332, 0.0004, 0.5416], ["Ga", 0.6664, 0.1659, 0.541], ["Ga", 0.8325, 0.4998, 0.5411], ["Ga", 0.9988, 0.8341, 0.5408], ["Ga", 0.9994, 0.3336, 0.5413], ["N", 0.0, 0.5, 0.5274], ["N", 0.1667, 0.8333, 0.5274], ["N", 0.0, 0.0, 0.5274], ["N", 0.1667, 0.3333, 0.5274], ["N", 0.3333, 0.6667, 0.5274], ["N", 0.3333, 0.1667, 0.5274], ["N", 0.5, 0.5, 0.5274], ["N", 0.6667, 0.8333, 0.5274], ["N", 0.5, 0.0, 0.5274], ["N", 0.6667, 0.3333, 0.5274], ["N", 0.8333, 0.6667, 0.5274], ["N", 0.8333, 0.1667, 0.5274], ["Ga", 0.0, 0.5, 0.4858], ["Ga", 0.1667, 0.8333, 0.4858], ["Ga", 0.0, 0.0, 0.4858], ["Ga", 0.1667, 0.3333, 0.4858], ["Ga", 0.3333, 0.6667, 0.4858], ["Ga", 0.3333, 0.1667, 0.4858], ["Ga", 0.5, 0.5, 0.4858], ["Ga", 0.6667, 0.8333, 0.4858], ["Ga", 0.5, 0.0, 0.4858], ["Ga", 0.6667, 0.3333, 0.4858], ["Ga", 0.8333, 0.6667, 0.4858], ["Ga", 0.8333, 0.1667, 0.4858], ["N", 0.1667, 0.6667, 0.4722], ["N", 0.3333, 1.0, 0.4722], ["N", 0.1667, 0.1667, 0.4722], ["N", 0.3333, 0.5, 0.4722], ["N", 0.5, 0.8333, 0.4722], ["N", 0.5, 0.3333, 0.4722], ["N", 0.6667, 0.6667, 0.4722], ["N", 0.8333, 1.0, 0.4722], ["N", 0.6667, 0.1667, 0.4722], ["N", 0.8333, 0.5, 0.4722], ["N", 0.0, 0.8333, 0.4722], ["N", 1.0, 0.3333, 0.4722], ["Ga", 0.1667, 0.6667, 0.4306], ["Ga", 0.3333, 1.0, 0.4306], ["Ga", 0.1667, 0.1667, 0.4306], ["Ga", 0.3333, 0.5, 0.4306], ["Ga", 0.5, 0.8333, 0.4306], ["Ga", 0.5, 0.3333, 0.4306], ["Ga", 0.6667, 0.6667, 0.4306], ["Ga", 0.8333, 1.0, 0.4306], ["Ga", 0.6667, 0.1667, 0.4306], ["Ga", 0.8333, 0.5, 0.4306], ["Ga", 0.0, 0.8333, 0.4306], ["Ga", 1.0, 0.3333, 0.4306], ["N", 0.0, 0.5, 0.417], ["N", 0.1667, 0.8333, 0.417], ["N", 0.0, 0.0, 0.417], ["N", 0.1667, 0.3333, 0.417], ["N", 0.3333, 0.6667, 0.417], ["N", 0.3333, 0.1667, 0.417], ["N", 0.5, 0.5, 0.417], ["N", 0.6667, 0.8333, 0.417], ["N", 0.5, 0.0, 0.417], ["N", 0.6667, 0.3333, 0.417], ["N", 0.8333, 0.6667, 0.417], ["N", 0.8333, 0.1667, 0.417], ["Ga", 0.0, 0.5, 0.3754], ["Ga", 0.1667, 0.8333, 0.3754], ["Ga", 0.0, 0.0, 0.3754], ["Ga", 0.1667, 0.3333, 0.3754], ["Ga", 0.3333, 0.6667, 0.3754], ["Ga", 0.3333, 0.1667, 0.3754], ["Ga", 0.5, 0.5, 0.3754], ["Ga", 0.6667, 0.8333, 0.3754], ["Ga", 0.5, 0.0, 0.3754], ["Ga", 0.6667, 0.3333, 0.3754], ["Ga", 0.8333, 0.6667, 0.3754], ["Ga", 0.8333, 0.1667, 0.3754], ["N", 0.1667, 0.6667, 0.3618], ["N", 0.3333, 1.0, 0.3618], ["N", 0.1667, 0.1667, 0.3618], ["N", 0.3333, 0.5, 0.3618], ["N", 0.5, 0.8333, 0.3618], ["N", 0.5, 0.3333, 0.3618], ["N", 0.6667, 0.6667, 0.3618], ["N", 0.8333, 1.0, 0.3618], ["N", 0.6667, 0.1667, 0.3618], ["N", 0.8333, 0.5, 0.3618], ["N", 0.0, 0.8333, 0.3618], ["N", 1.0, 0.3333, 0.3618], ["H", 0.3333, 1.0, 0.3402], ["H", 0.1667, 0.1667, 0.3402], ["H", 0.3333, 0.5, 0.3402], ["H", 0.5, 0.8333, 0.3402], ["H", 0.6667, 0.6667, 0.3402], ["H", 0.6667, 0.1667, 0.3402], ["H", 0.8333, 0.5, 0.3402], ["H", 0.0, 0.8333, 0.3402], ["H", 1.0, 0.3333, 0.3402], ["Ga", 0.0018, 0.4982, 0.0009], ["Ga", 0.1665, 0.8277, 0.0], ["Ga", 0.0028, 0.9986, 0.002], ["Ga", 0.1717, 0.3379, 0.0002], ["Ga", 0.3398, 0.6693, 0.9982], ["Ga", 0.3368, 0.1705, 0.0004], ["Ga", 0.505, 0.504, 0.0025], ["Ga", 0.6711, 0.8333, 0.0017], ["Ga", 0.5001, 0.9984, 0.9981], ["Ga", 0.668, 0.3343, 0.9978], ["Ga", 0.837, 0.6668, 0.0], ["Ga", 0.838, 0.1651, 0.0002], ["N", 0.1719, 0.6631, 0.0137], ["N", 0.3352, 0.0014, 0.0125], ["N", 0.1701, 0.17, 0.0135], ["N", 0.3367, 0.5028, 0.0137], ["N", 0.5036, 0.8352, 0.0133], ["N", 0.503, 0.3345, 0.0139], ["N", 0.6715, 0.6685, 0.0148], ["N", 0.8362, 0.9997, 0.0146], ["N", 0.6687, 0.166, 0.0115], ["N", 0.8339, 0.4984, 0.0136], ["N", 0.0031, 0.8321, 0.0143], ["N", 0.0031, 0.3307, 0.0142], ["Ga", 0.1677, 0.6659, 0.0549], ["Ga", 0.3337, 0.0001, 0.0545], ["Ga", 0.1675, 0.1677, 0.0551], ["Ga", 0.3333, 0.5008, 0.0551], ["Ga", 0.4999, 0.8335, 0.0548], ["Ga", 0.5008, 0.3333, 0.0552], ["Ga", 0.6679, 0.6672, 0.0557], ["Ga", 0.8336, 0.0002, 0.0556], ["Ga", 0.6667, 0.1667, 0.054], ["Ga", 0.8329, 0.4995, 0.0548], ["Ga", 0.0003, 0.8325, 0.0553], ["Ga", 0.0005, 0.333, 0.0553], ["N", 0.0, 0.5, 0.0688], ["N", 0.1667, 0.8333, 0.0688], ["N", 0.0, 0.0, 0.0688], ["N", 0.1667, 0.3333, 0.0688], ["N", 0.3333, 0.6667, 0.0688], ["N", 0.3333, 0.1667, 0.0688], ["N", 0.5, 0.5, 0.0688], ["N", 0.6667, 0.8333, 0.0688], ["N", 0.5, 0.0, 0.0688], ["N", 0.6667, 0.3333, 0.0688], ["N", 0.8333, 0.6667, 0.0688], ["N", 0.8333, 0.1667, 0.0688], ["Ga", 0.0, 0.5, 0.1104], ["Ga", 0.1667, 0.8333, 0.1104], ["Ga", 0.0, 0.0, 0.1104], ["Ga", 0.1667, 0.3333, 0.1104], ["Ga", 0.3333, 0.6667, 0.1104], ["Ga", 0.3333, 0.1667, 0.1104], ["Ga", 0.5, 0.5, 0.1104], ["Ga", 0.6667, 0.8333, 0.1104], ["Ga", 0.5, 0.0, 0.1104], ["Ga", 0.6667, 0.3333, 0.1104], ["Ga", 0.8333, 0.6667, 0.1104], ["Ga", 0.8333, 0.1667, 0.1104], ["N", 0.1667, 0.6667, 0.124], ["N", 0.3333, 1.0, 0.124], ["N", 0.1667, 0.1667, 0.124], ["N", 0.3333, 0.5, 0.124], ["N", 0.5, 0.8333, 0.124], ["N", 0.5, 0.3333, 0.124], ["N", 0.6667, 0.6667, 0.124], ["N", 0.8333, 1.0, 0.124], ["N", 0.6667, 0.1667, 0.124], ["N", 0.8333, 0.5, 0.124], ["N", 0.0, 0.8333, 0.124], ["N", 1.0, 0.3333, 0.124], ["Ga", 0.1667, 0.6667, 0.1656], ["Ga", 0.3333, 1.0, 0.1656], ["Ga", 0.1667, 0.1667, 0.1656], ["Ga", 0.3333, 0.5, 0.1656], ["Ga", 0.5, 0.8333, 0.1656], ["Ga", 0.5, 0.3333, 0.1656], ["Ga", 0.6667, 0.6667, 0.1656], ["Ga", 0.8333, 1.0, 0.1656], ["Ga", 0.6667, 0.1667, 0.1656], ["Ga", 0.8333, 0.5, 0.1656], ["Ga", 0.0, 0.8333, 0.1656], ["Ga", 1.0, 0.3333, 0.1656], ["N", 0.0, 0.5, 0.1792], ["N", 0.1667, 0.8333, 0.1792], ["N", 0.0, 0.0, 0.1792], ["N", 0.1667, 0.3333, 0.1792], ["N", 0.3333, 0.6667, 0.1792], ["N", 0.3333, 0.1667, 0.1792], ["N", 0.5, 0.5, 0.1792], ["N", 0.6667, 0.8333, 0.1792], ["N", 0.5, 0.0, 0.1792], ["N", 0.6667, 0.3333, 0.1792], ["N", 0.8333, 0.6667, 0.1792], ["N", 0.8333, 0.1667, 0.1792], ["Ga", 0.0, 0.5, 0.2207], ["Ga", 0.1667, 0.8333, 0.2207], ["Ga", 0.0, 0.0, 0.2207], ["Ga", 0.1667, 0.3333, 0.2207], ["Ga", 0.3333, 0.6667, 0.2207], ["Ga", 0.3333, 0.1667, 0.2207], ["Ga", 0.5, 0.5, 0.2207], ["Ga", 0.6667, 0.8333, 0.2207], ["Ga", 0.5, 0.0, 0.2207], ["Ga", 0.6667, 0.3333, 0.2207], ["Ga", 0.8333, 0.6667, 0.2207], ["Ga", 0.8333, 0.1667, 0.2207], ["N", 0.1667, 0.6667, 0.2343], ["N", 0.3333, 1.0, 0.2343], ["N", 0.1667, 0.1667, 0.2343], ["N", 0.3333, 0.5, 0.2343], ["N", 0.5, 0.8333, 0.2343], ["N", 0.5, 0.3333, 0.2343], ["N", 0.6667, 0.6667, 0.2343], ["N", 0.8333, 1.0, 0.2343], ["N", 0.6667, 0.1667, 0.2343], ["N", 0.8333, 0.5, 0.2343], ["N", 0.0, 0.8333, 0.2343], ["N", 1.0, 0.3333, 0.2343], ["H", 0.3333, 1.0, 0.256], ["H", 0.1667, 0.1667, 0.256], ["H", 0.3333, 0.5, 0.256], ["H", 0.5, 0.8333, 0.256], ["H", 0.6667, 0.6667, 0.256], ["H", 0.6667, 0.1667, 0.256], ["H", 0.8333, 0.5, 0.256], ["H", 0.0, 0.8333, 0.256], ["H", 1.0, 0.3333, 0.256], ["Ga", 0.7423, 0.4409, 0.7016], ["Ga", 0.5492, 0.7191, 0.8358], ["Ca", 0.1888, 0.6051, 0.8136], ["O", 0.3747, 0.8365, 0.912], ["O", 0.3354, 0.21, 0.7123], ["O", 0.2807, 0.5365, 0.7796], ["O", 0.887, 0.1564, 0.7196], ["O", 0.9684, 0.4773, 0.7921], ["O", 0.6777, 0.3876, 0.8022], ["O", 0.282, 0.549, 0.9032], ["O", 0.8565, 0.8446, 0.915], ["O", 0.5509, 0.4948, 0.6344], ["O", 0.2518, 0.8301, 0.8536], ["Ga", 0.1645, 0.7587, 0.7177], ["Ga", 0.4255, 0.1111, 0.7086], ["Ca", 0.7205, 0.5616, 0.8334], ["Ga", 0.3175, 0.3012, 0.7425], ["O", 0.2364, 0.3911, 0.7262], ["O", 0.0728, 0.4072, 0.6778], ["O", 0.4521, 0.9406, 0.8054], ["Ga", 0.6903, 0.6736, 0.9423], ["O", 0.5766, 0.4289, 0.6905], ["Ga", 0.4046, 0.488, 0.7931], ["Ga", 0.2992, 0.8987, 0.9396], ["Ga", 0.169, 0.1107, 0.9411], ["O", 0.6842, 0.8997, 0.822], ["O", 0.8688, 0.1565, 0.961], ["O", 0.6181, 0.9045, 0.7628], ["Ga", 0.6248, 0.7384, 0.761], ["O", 0.1004, 0.1668, 0.6889], ["O", 0.6908, 0.8373, 0.962], ["O", 0.0083, 0.0051, 0.963], ["O", 0.4926, 0.1269, 0.8458], ["O", 0.9762, 0.5119, 0.6359], ["Ga", 0.9825, 0.5965, 0.8632], ["Ga", 0.6834, 0.6675, 0.65], ["Ga", 0.9957, 0.6745, 0.6559], ["Ga", 0.0541, 0.3112, 0.7123], ["O", 0.9688, 0.3581, 0.9094], ["O", 0.3863, 0.3864, 0.9172], ["O", 0.6614, 0.5136, 0.9166], ["Ga", 0.346, 0.5104, 0.9395], ["O", 0.3372, 0.1988, 0.9605], ["O", 0.0775, 0.9639, 0.8714], ["O", 0.0085, 0.6932, 0.7409], ["O", 0.8153, 0.1876, 0.6363], ["Ga", 0.0421, 0.1076, 0.879], ["O", 0.2936, 0.7346, 0.7366], ["O", 0.6865, 0.8216, 0.6351], ["O", 0.6342, 0.2881, 0.634], ["O", 0.9752, 0.4586, 0.9633], ["Ga", 0.7246, 0.1425, 0.7097], ["Ga", 0.531, 0.5814, 0.7019], ["O", 0.7026, 0.7178, 0.688], ["O", 0.8866, 0.6136, 0.6906], ["O", 0.4793, 0.1482, 0.6726], ["O", 0.0074, 0.0307, 0.636], ["O", 0.1631, 0.1368, 0.7565], ["O", 0.3833, 0.6752, 0.959], ["O", 0.396, 0.5394, 0.6768], ["O", 0.6577, 0.0209, 0.6799], ["O", 0.4622, 0.1611, 0.774], ["Ga", 0.1581, 0.1287, 0.7957], ["O", 0.5812, 0.6466, 0.799], ["O", 0.753, 0.4204, 0.7415], ["O", 0.305, 0.3032, 0.8102], ["O", 0.4804, 0.6322, 0.7351], ["O", 0.2983, 0.6565, 0.6349], ["Ga", 0.1269, 0.8894, 0.8413], ["Ga", 0.1163, 0.4167, 0.8868], ["Ga", 0.3226, 0.378, 0.8469], ["Ga", 0.3031, 0.7094, 0.8829], ["O", 0.2569, 0.9554, 0.721], ["O", 0.9824, 0.9054, 0.7049], ["Ga", 0.9123, 0.3509, 0.6571], ["Ga", 0.5075, 0.3625, 0.9433], ["Ga", 0.8511, 0.0584, 0.8311], ["O", 0.7604, 0.7067, 0.7492], ["O", 0.78, 0.1666, 0.8119], ["O", 0.3641, 0.5547, 0.8326], ["Ga", 0.7221, 0.8542, 0.8898], ["O", 0.6428, 0.3336, 0.9591], ["O", 0.9772, 0.7145, 0.8355], ["O", 0.5126, 0.5186, 0.9629], ["O", 0.4722, 0.8044, 0.8605], ["O", 0.1754, 0.3436, 0.6339], ["O", 0.2232, 0.0142, 0.8117], ["Ga", 0.243, 0.4987, 0.6583], ["O", 0.1813, 0.3666, 0.9596], ["O", 0.8339, 0.4347, 0.8502], ["Ga", 0.8541, 0.9981, 0.9413], ["Ga", 0.2719, 0.5618, 0.7413], ["O", 0.4648, 0.9603, 0.634], ["Ga", 0.6377, 0.9929, 0.7963], ["Ca", 0.4255, 0.9397, 0.7556], ["O", 0.1582, 0.7926, 0.9626], ["Ga", 0.1579, 0.1819, 0.6519], ["O", 0.0597, 0.4661, 0.7338], ["Ca", 0.8406, 0.9699, 0.6745], ["Ga", 0.0032, 0.327, 0.9459], ["Ga", 0.5264, 0.8417, 0.9376], ["Ga", 0.1422, 0.0565, 0.7163], ["O", 0.3275, 0.2081, 0.6365], ["O", 0.6658, 0.7074, 0.8633], ["O", 0.5735, 0.1251, 0.7288], ["O", 0.8263, 0.6597, 0.9615], ["O", 0.4753, 0.9641, 0.9589], ["Ga", 0.8775, 0.7353, 0.7205], ["O", 0.0493, 0.1386, 0.9173], ["O", 0.4956, 0.4289, 0.8594], ["Ga", 0.5345, 0.5254, 0.8931], ["O", 0.563, 0.6884, 0.915], ["Ga", 0.505, 0.3206, 0.6551], ["Ga", 0.6133, 0.1171, 0.6536], ["Ga", 0.8178, 0.3558, 0.815], ["Ca", 0.8502, 0.4998, 0.9324], ["Ga", 0.5995, 0.3453, 0.7672], ["O", 0.1474, 0.8193, 0.6328], ["O", 0.6944, 0.9634, 0.9165], ["O", 0.8491, 0.6798, 0.6355], ["Ga", 0.4227, 0.1129, 0.8106], ["O", 0.1338, 0.5615, 0.8624], ["O", 0.1703, 0.7304, 0.6792], ["Ga", 0.2987, 0.8152, 0.6494], ["O", 0.8564, 0.0307, 0.8691], ["O", 0.7805, 0.3108, 0.686], ["O", 0.4731, 0.412, 0.7632], ["O", 0.9915, 0.6728, 0.8983], ["O", 0.0088, 0.0796, 0.8171], ["Ga", 0.4417, 0.9445, 0.8475], ["Ga", 0.9467, 0.5093, 0.7544], ["O", 0.15, 0.2923, 0.8651], ["O", 0.1963, 0.9765, 0.9217], ["Ga", 0.0243, 0.8488, 0.9051]]}, "definitions": "The barrier for holes is the channel's valence edge less the insulator's, and that for electrons is the insulator's conduction edge less the channel's. By our own rule, the glass's valence edge passes over one filled level for every 20 anions, which in oxides usually puts it 0.2 to 0.7 eV under the highest, and with nitrogen can put it further. Its conduction edge passes over up to as many empty levels that are spread over fewer than ten atoms.", "run_times": ["r²SCAN and HSE06 on the channel's crystal (4 atoms): 11 s on 16 vCPUs (Intel Xeon).", "melt, quench and vibrations of the glass with PET-MAD, 6 runs (120 atoms): 2,187 to 2,687 s each on 4 vCPUs (AMD EPYC).", "r²SCAN relaxation of the glass in the DFT code, 6 runs (120 atoms): 238 to 759 s each on 16 vCPUs (AMD EPYC, Intel Xeon).", "levels of the glass in the DFT code, once with HSE06 and twice with dielectric-dependent PBE0, 6 runs (120 atoms): 521 to 837 s each on 16 vCPUs (AMD EPYC, Intel Xeon).", "melt and quench of the insulator on the channel with PET-MAD, 10 runs (302 atoms): 956 to 1,864 s each on 16 vCPUs (AMD EPYC, Intel Xeon).", "r²SCAN relaxation of the stack in the DFT code, 10 runs (392 atoms): 348 to 717 s each on 16 vCPUs (AMD EPYC, Intel Xeon)."]}